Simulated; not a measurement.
{"formula": "Na2Cu(CO3)2", "space_group": "P2_1/c", "property": "magnetic ground state among collinear orders", "method": {"name": "r²SCAN+U (U = 3 eV on Cu)", "program": "dft", "known_error": "It can choose the wrong order, or give one to a crystal that really has none, and on three antiferromagnets of divalent Cu in our tests, r²SCAN with a U made the strongest coupling 1.3 to 1.9 times the measured one. Its competing phases and elements may have used one too. Put on one zero, their energies agreed within 0.13 meV per atom in nine of ten, but about one magnetic run in fifty ended in another state."}, "notes": ["The moments are spins alone, and a site's is that within a sphere whose radius is about 0.4 of its atom's shortest bond.", "A label such as O1 counts that element's sites, in the structure's order.", "In our tests on ten oxides and oxychlorides of divalent Cu, the gap in r²SCAN with a U missed measured ones by 0.4 eV on average, and was from 1.0 too narrow to 0.4 too wide."], "caution": "Some of these results are doubtful; see the notes after them.", "structure": {"cell": {"a": 5.64, "b": 8.079, "c": 6.152, "beta": 115.24}, "sites": [["Na", "4e", 0.3644, 0.0919, 0.6832], ["Cu", "2a", 0, 0, 0], ["C", "4e", 0.1907, 0.7326, 0.8698], ["O", "4e", 0.0247, 0.2233, 0.1201], ["O", "4e", 0.2144, 0.5762, 0.8271], ["O", "4e", 0.3736, 0.6663, 0.404]], "relaxed_in": "r²SCAN+U (U = 3 eV on Cu)", "starting_structure": "a measured one from the Crystallography Open Database"}, "values": {"magnetic_order": "ferromagnetic", "kind_of_order_is_decided_in_this_method": false, "net_moment_μB_per_formula_unit": 1.0, "magnetisation_T": 0.092, "site_moments_μB": {"Cu": 0.69, "O1": 0.06, "O2": 0.05}, "list_of_orders": [{"order": "spins opposed in none of the Cu–Cu pairs at 5.08 Å, all at 5.64 Å and none at 6.15 Å", "energy_meV_per_magnetic_atom": -0.1}, {"order": "parallel spins", "energy_meV_per_magnetic_atom": 0}, {"order": "spins opposed in half of the Cu–Cu pairs at 5.08 Å, none at 5.64 Å and all at 6.15 Å", "energy_meV_per_magnetic_atom": 1.1}, {"order": "spins opposed in half of the Cu–Cu pairs at 5.08 Å, half at 5.64 Å and all at 6.15 Å", "energy_meV_per_magnetic_atom": 1.2}, {"order": "spins opposed in all of the Cu–Cu pairs at 5.08 Å, all at 5.64 Å and none at 6.15 Å", "energy_meV_per_magnetic_atom": 2.5}]}, "ground_state": {"method": "r²SCAN+U", "program": "dft", "energy_above_hull_meV_per_atom": 0}, "notes_on_the_results": {"notes": ["By their coarse meshes of k-points, the list's energies can be several meV off.", "The magnetic order is undecided, since the lowest states are too close to rank with confidence. One of them has opposed spins and no net moment, and the values are for another.", "No state is clearly lower than this one, of those found from ten collinear starts. The list's distances and energies, per Cu, are from rougher runs with fewer k-points, on the structure relaxed from parallel spins. With the full k-points, and relaxed only where that promised a gain, the best other state lies 0.1 meV per Cu lower. That is so slight that parallel spins are shown by convention. The gap depends on the order: in r²SCAN+U and on the same k-points, another state, with opposed spins and no net moment, has a gap that is 0.10 eV wider. In the rougher runs, an opposed order at +2.5 meV per Cu has a gap in r²SCAN+U that is 0.22 eV wider than parallel spins'. The list leaves out further states, from +1.2 up.", "The electrons with a U may settle in several states, and this is the lowest that a search found in this cell."]}}